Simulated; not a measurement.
{"material": "amorphous La₉₅Hf₅ oxide", "family": "amorphous high-κ oxides", "design": {"base": "La", "second": "Hf", "second_percent": 5, "third": null, "third_percent": 0, "fourth": null, "fourth_percent": 0, "nitrogen": 0}, "nominal_atomic_percent": {"Hf": 1.98, "La": 37.62, "O": 60.4}, "method": "One cell of this glass, which learned potentials quenched from the melt and DFT then relaxed. One cell's values scatter about the glass's. Springs kept the hot anions from pairing. So fast a quench leaves more disorder than a real glass has, and the composition may really crystallise or unmix. VASP then calculated the cells in r²SCAN+rVV10 at one k-point, without spin. A cell counts as relaxed if no force is over 0.15 eV/Å. A learned potential proposes how the ions follow a strain or a field, and directions in which it slides are pinned. That can leave one cell's modulus a fifth too high. The moduli are Voigt's averages, an upper bound. Neighbours are counted within 1.32 times the cation's usual distance to its three nearest anions, and their means are over the cations. The mean bond length averages each kind of bond's median. The formation energy is from the elements' crystals and molecules, whose runs had their own cutoff and k-meshes, with no correction. The electrons' responses are plain r²SCAN's. The spectrum is of independent electrons on a finer mesh, with the empty bands raised by HSE06's shift. Tauc's line is fitted where α is 30,000 to 200,000 per cm, and no gap is given where it ends well below the cells' lowest transitions. The index is at 633 nm, from ε∞ in a finite field, with that spectrum's dispersion.", "check_against_measurements": {"summary": "Against measurements on dense films and bulk glasses of oxides and oxynitrides, this method's mean error, and its root-mean-square error in a change, were: density 1% low and 5% (45 cases); Young's modulus 18% low and 21% (29 cases); index 1% high and 3% (34 cases); dielectric constant κ 3% low and 37% (76 cases); Tauc gap 13% low and 23% (31 cases, and 1 with no value). Over amorphous materials of all sorts, they were 1% high and 2% for 50 bond lengths, and 1% high and 13% for 53 coordination numbers. No formation energy or thermal conductivity was compared.", "properties": {"density": {"bar": "met", "least_change_taken_as_resolved": "12%"}, "Young's modulus": {"bar": "missed, with an error in a change of 21% (23% among films), against a bar of 11% and 64% for predicting no change", "least_change_taken_as_resolved": "26%"}, "refractive index": {"bar": "missed, with an error in a change of 4.1% among films, against a bar of 3.5% and 19% for predicting no change", "least_change_taken_as_resolved": "7%"}, "dielectric constant κ": {"bar": "missed, with an error in a change of 37% (45% among films), against a bar of 15% and 90% for predicting no change", "least_change_taken_as_resolved": "57%"}, "Tauc gap": {"bar": "missed, with an error in a change of 23%, against a bar of 9% and 39% for predicting no change", "least_change_taken_as_resolved": "26%"}, "mean bond length": {"bar": "missed, with an error in a change of 2.7% among films, against a bar of 2% and 22% for predicting no change", "least_change_taken_as_resolved": "4%"}, "mean coordination number": {"bar": "missed, with an error in a change of 13% (15% among films), against a bar of 10% and 69% for predicting no change", "least_change_taken_as_resolved": "17%"}}}, "known_limit": "In the comparison with measurements, five of nine films with much La or Zr had a calculated κ of 1.6 to 1.8 times the measured one, though two of LaLuO₃ had a third too little. So a rise in κ that comes from adding either may not be real.", "atoms_in_the_cell": {"Hf": 2, "La": 38, "O": 61}, "density_g_per_cm3": 6.324, "youngs_modulus_gpa": 68.438, "mean_coordination": 6.2, "mean_bond_length_angstrom": 2.435, "formation_energy_ev_per_atom": -3.651, "bulk_modulus_gpa": 81.316, "shear_modulus_gpa": 25.166, "failures": [], "structure_from_the_learned_potential": {"cubic_cell_side_angstrom": 11.976, "positions_angstrom": {"Hf": [[5.809, 8.014, 9.434], [8.304, 5.92, 8.97]], "La": [[2.262, 11.566, 6.199], [8.519, 8.412, 6.542], [0.187, 11.259, 8.988], [11.192, 2.344, 6.206], [3.685, 2.77, 0.726], [8.009, 11.85, 8.065], [1.441, 6.462, 5.235], [4.949, 1.65, 6.795], [7.004, 1.303, 11.831], [11.495, 5.978, 8.274], [8.544, 5.976, 0.495], [5.025, 0.43, 3.12], [11.398, 9.635, 6.027], [0.616, 5.606, 1.19], [9.694, 2.88, 9.792], [7.736, 3.539, 6.562], [1.106, 2.549, 10.48], [0.405, 8.657, 11.796], [2.443, 8.106, 8.913], [4.906, 6.088, 6.334], [10.381, 2.883, 2.221], [4.027, 11.719, 9.646], [6.7, 3.645, 3.025], [2.565, 11.244, 0.636], [3.008, 9.019, 3.312], [5.269, 4.337, 9.67], [5.385, 9.741, 6.145], [4.197, 6.601, 0.697], [2.242, 3.135, 3.856], [9.731, 8.875, 2.41], [2.255, 3.825, 7.465], [6.642, 7.158, 3.447], [6.459, 9.797, 0.866], [8.284, 11.976, 4.031], [8.978, 9.287, 10.071], [10.253, 11.925, 0.106], [0.148, 11.853, 3.386], [10.109, 5.529, 4.682]], "O": [[9.205, 1.878, 7.581], [1.183, 9.892, 4.484], [6.76, 10.619, 3.08], [4.526, 8.23, 7.855], [9.536, 7.517, 8.577], [2.766, 1.94, 5.815], [1.331, 9.677, 7.513], [8.356, 11.797, 10.357], [3.656, 7.631, 4.874], [11.304, 7.253, 6.08], [0.217, 4.466, 6.114], [2.514, 0.697, 2.466], [9.413, 3.218, 4.88], [8.801, 10.191, 0.66], [8.924, 7.536, 4.232], [7.588, 10.654, 6.027], [2.814, 4.793, 1.319], [7.154, 1.471, 2.259], [11.946, 0.087, 6.12], [10.126, 0.625, 2.419], [3.016, 3.727, 9.797], [7.513, 7.225, 10.516], [9.137, 2.258, 0.041], [3.991, 10.823, 4.56], [2.012, 10.116, 10.488], [9.927, 10.334, 7.942], [11.312, 1.061, 10.252], [0.318, 10.719, 1.274], [11.868, 3.59, 8.725], [7.148, 9.291, 8.45], [0.225, 5.389, 3.387], [4.314, 11.389, 7.394], [0.096, 2.184, 3.897], [0.673, 7.103, 10.092], [4.953, 8.392, 2.041], [10.681, 7.236, 0.92], [6.502, 7.796, 5.712], [5.821, 1.147, 8.984], [7.824, 7.856, 1.596], [6.405, 6.251, 8.288], [2.099, 7.738, 1.351], [3.0, 4.771, 5.314], [4.482, 6.657, 10.347], [4.819, 3.877, 7.422], [9.66, 5.217, 10.32], [2.058, 0.713, 8.559], [6.583, 1.623, 5.206], [6.599, 5.029, 4.908], [5.227, 9.496, 10.685], [5.042, 11.887, 0.766], [11.019, 10.102, 10.671], [4.479, 2.744, 2.911], [1.967, 6.221, 7.548], [6.114, 5.554, 1.727], [2.722, 1.052, 11.357], [0.135, 3.401, 0.606], [5.666, 3.159, 11.729], [10.175, 10.409, 4.167], [8.962, 4.762, 2.43], [7.634, 3.927, 9.027], [9.142, 5.352, 7.104]]}}, "structure_relaxed_by_dft": {"cubic_cell_side_angstrom": 12.018, "positions_angstrom": {"Hf": [[5.852, 7.696, 9.574], [8.473, 5.98, 8.929]], "La": [[2.3, 11.74, 6.345], [8.465, 8.594, 6.385], [0.099, 11.52, 9.082], [11.322, 2.269, 6.056], [4.233, 3.153, 0.833], [8.051, 0.062, 8.005], [1.516, 6.748, 5.349], [4.955, 1.768, 6.293], [7.148, 0.992, 11.966], [11.621, 6.098, 8.393], [8.884, 5.967, 0.409], [4.995, 0.215, 3.027], [11.438, 9.669, 6.147], [0.591, 5.855, 1.352], [9.942, 2.985, 9.95], [7.893, 3.462, 6.702], [1.17, 3.03, 11.0], [0.324, 8.817, 11.846], [2.409, 8.383, 8.971], [4.885, 6.159, 6.367], [10.272, 2.849, 2.244], [3.846, 0.928, 9.63], [6.768, 3.545, 3.236], [2.614, 11.304, 0.44], [3.092, 9.208, 3.402], [5.54, 4.045, 9.422], [5.285, 9.79, 6.568], [4.137, 6.739, 0.543], [2.113, 3.396, 3.933], [9.575, 8.947, 2.456], [2.202, 3.842, 7.541], [6.68, 6.974, 3.479], [6.436, 9.559, 0.845], [8.276, 11.978, 4.065], [8.953, 9.378, 9.964], [10.291, 11.93, 0.132], [0.168, 11.708, 3.37], [10.234, 5.547, 4.831]], "O": [[9.538, 1.921, 7.683], [1.057, 9.588, 4.442], [6.947, 10.568, 2.951], [4.512, 8.036, 8.087], [9.545, 7.648, 8.408], [2.491, 2.09, 5.822], [1.314, 9.896, 7.583], [8.349, 11.855, 10.273], [3.606, 7.969, 5.231], [11.358, 7.273, 6.117], [0.249, 4.363, 6.114], [2.61, 11.541, 2.696], [9.53, 3.171, 4.823], [8.746, 10.12, 0.504], [8.914, 7.484, 4.255], [7.435, 10.781, 6.106], [2.54, 4.658, 0.715], [7.015, 1.475, 2.21], [0.016, 0.022, 5.908], [10.083, 0.49, 2.456], [3.22, 3.186, 9.653], [7.7, 7.187, 10.522], [9.143, 2.224, 0.055], [4.205, 11.095, 4.926], [1.855, 10.273, 10.48], [9.93, 10.517, 7.91], [11.588, 1.232, 10.622], [0.186, 10.818, 1.174], [0.151, 3.844, 9.061], [6.964, 9.257, 8.604], [0.348, 5.482, 3.529], [4.354, 11.77, 7.674], [0.157, 2.103, 3.647], [0.738, 7.305, 10.163], [5.009, 8.204, 2.21], [10.709, 7.369, 1.02], [6.457, 7.939, 5.63], [6.342, 1.836, 8.078], [7.809, 7.66, 1.585], [6.56, 6.161, 8.219], [2.103, 7.867, 1.35], [3.026, 5.007, 5.216], [4.847, 6.054, 10.437], [4.657, 3.922, 7.266], [9.921, 5.407, 10.26], [1.88, 0.942, 8.466], [6.836, 1.777, 5.044], [6.648, 4.991, 5.041], [4.991, 8.656, 11.137], [5.044, 11.593, 0.736], [10.993, 10.21, 10.632], [4.286, 2.498, 3.096], [1.922, 6.34, 7.641], [5.551, 5.038, 1.689], [2.691, 1.436, 11.856], [11.568, 3.93, 0.599], [5.554, 2.318, 11.115], [10.008, 10.302, 4.354], [8.782, 4.745, 2.417], [7.911, 3.99, 9.202], [9.353, 5.257, 7.154]]}}, "run_times": ["melt and quench on the learned potential PET-MAD-S 1.6 (with VASP's single points, to correct its pressure), 6 runs (101 atoms): 9,635 to 20,998 s each on 4 vCPUs (AMD EPYC).", "r²SCAN+rVV10 relaxation in VASP, 6 runs (101 atoms): 928 to 5,171 s each on 16 vCPUs (AMD EPYC, Intel Xeon).", "r²SCAN response to a field in VASP, 4 runs (101 atoms): 2,495 to 6,378 s each on 16 vCPUs (AMD EPYC, Intel Xeon).", "r²SCAN+rVV10 force constants in VASP, 4 runs (101 atoms): 1,561 to 2,399 s each on 16 vCPUs (AMD EPYC, Intel Xeon).", "r²SCAN+rVV10 elastic constants in VASP, 6 runs (101 atoms): 4,560 to 8,221 s each on 16 vCPUs (AMD EPYC, Intel Xeon).", "HSE06 levels in VASP, 4 runs (101 atoms): 421 to 763 s each on 16 vCPUs (AMD EPYC, Intel Xeon).", "r²SCAN optical spectrum in VASP, 4 runs (101 atoms): 1,400 to 2,163 s each on 16 vCPUs (AMD EPYC, Intel Xeon).", "r²SCAN response to a field in VASP (again, by damped steps, as the Born charges had missed their sum rule) (101 atoms): 6,079 s on 16 vCPUs (AMD EPYC)."]}